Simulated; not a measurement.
{"formula": "Sc9Zr4Al11", "space_group": "Cmmm", "property": "orbital make-up of the electronic states", "method": {"name": "r²SCAN, with Löwdin's projections of the states", "program": "our DFT code", "known_error": "In our tests on 61 crystals, our DFT code and VASP agreed within 0.05 eV on a centre and 1 point on a share nine times in ten, but another choice of orbitals often changes a share by 10 to 60% of itself, and typically moves a centre by 0.1 eV, or by 0.3 for an early metal's d and 0.7 for a metal's p."}, "notes": ["Our DFT code projects the states on free atoms' orbitals, made orthogonal by Löwdin's method, and our own script averages over energy, so counts and shares are approximate.", "A shell's centre is the mean energy of the middle 80% of its filled states, over all its element's atoms, and its marks are the means around their 10% and 90% points. Its count includes its share of the bonds, so a formally empty shell has one too.", "Energies are from the Fermi level, and states are counted down to −17 eV. A shell may have gaps between its marks, so its centre is a mean and needn't be a level. Weight in a distant band can pull a mark far out, and the centre too.", "Densities of states are of both spins, and are converged to about 5%, except beside narrow peaks and in dips. Those at the Fermi level are averaged over about 0.1 eV, so beside a steep edge they take in its tail.", "The rest of the states lies in shells that aren't named, such as most elements' outer s, or in no orbital, as between the atoms. Most metals' empty p shells aren't projected on, so their neighbours' counts and shares take in part of that weight.", "The d shell of Sc is wide enough to take in part of the neighbours' states, so its weight in the filled states and at the Fermi level can be too high."], "caution": "The crystal's structure or ground state is in some doubt; see the notes after the results.", "values": {"filled_shells": {"Sc 3d": {"electrons_per_atom": 1.9, "centre_eV": -1.58, "lower_mark_eV": -4.4, "upper_mark_eV": -0.3}, "Zr 4d": {"electrons_per_atom": 3.3, "centre_eV": -1.56, "lower_mark_eV": -4.1, "upper_mark_eV": -0.3}, "Al 3p": {"electrons_per_atom": 2.4, "centre_eV": -2.52, "lower_mark_eV": -5.7, "upper_mark_eV": -0.8}}, "states_at_the_fermi_level_per_eV_per_atom": 0.58, "mean_states_per_eV_per_atom_in_ranges_from_the_fermi_level": {"−1.5 to 0 eV": 0.68, "−0.3 to 0 eV": 0.63, "0 to 0.3 eV": 0.67, "0 to 1.5 eV": 0.77}, "shares_at_the_fermi_level_percent": {"Sc 3d": 47, "Zr 4d": 28, "Al 3p": 16, "the rest": 8}, "states_at_the_fermi_level_per_eV_per_atom_of_its_element": {"Sc 3d": 0.73, "Zr 4d": 0.99, "Al 3p": 0.2}}, "structure": {"cell": {"a": 16.821, "b": 18.515, "c": 3.044}, "sites": [["Sc", "2a", 0, 0, 0], ["Sc", "8p", 0.1195, 0.4124, 0], ["Sc", "8p", 0.1197, 0.2428, 0], ["Zr", "8p", 0.1491, 0.0831, 0], ["Al", "2c", 0.5, 0, 0.5], ["Al", "4h", 0.2642, 0, 0.5], ["Al", "4j", 0, 0.1422, 0.5], ["Al", "4j", 0, 0.3301, 0.5], ["Al", "8q", 0.2437, 0.3254, 0.5]], "relaxed_in": "r²SCAN", "starting_structure": "a calculated one from the Alexandria database"}, "ground_state": {"method": "r²SCAN", "program": "our DFT code", "energy_above_hull_meV_per_atom": 84, "magnetic_order": "ferrimagnetic", "kind_of_order_is_decided_in_this_method": false}, "notes_on_the_results": {"notes": ["Within 1.5 eV of the Fermi level the density of states, per eV and atom and averaged over about 0.1 eV, is highest (0.89) at +0.50 eV. Within 1.5 eV of the Fermi level it is lowest (0.56) at −0.55 eV.", "The remaining notes are on the crystal's structure and ground state.", "The magnetic order is undecided, since the lowest states are too close to rank with confidence. DFT often gives a metal weak moments that the real one lacks, so this one's may not be real."]}, "run_times": {"this_property": ["Our DFT code, r²SCAN single point with density of states (24 atoms, 108 k-points, 792-point k-mesh for the density of states, spin-polarised): 5.8 min on 16 vCPUs (AMD EPYC)."]}}